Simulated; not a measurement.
{"formula": "Y4GeTe2Se", "space_group": "P2/m", "property": "optical response and colour of a metal", "method": {"name": "r²SCAN+rVV10", "program": "dft", "known_error": "In our tests on 21 metals, its reflectance near 633 nm missed the measured one by 4 percentage points in the median, but by 19 to 28 in copper, TiN and AuAl₂, and in an earlier test by 38 in VN."}, "notes": ["The spectrum is that of independent particles, without local fields or spin–orbit coupling. The free electrons' damping isn't calculated, but taken as 0.1 eV. The transitions between bands are smeared by 0.1 eV, and their lifetimes, which would smooth peaks and dips, are left out.", "A reflectance is a flat surface's at normal incidence, and the colour is that of its mirror reflection in daylight. They and ε are means over polarisations. The film is free-standing and has that mean ε, and the sunlight is AM1.5G. The sphere is far smaller than the wavelength, and a value for a range is a mean over photon energy.", "The lowest plasmon is taken as the first energy at which ε₁ rises through zero with an ε₂ under 2, or under 5 if that zero is sharp. The strongest peak of energy loss can lie far higher. Over 8 eV ε₁ often grazes zero, so the plasmon can be many eV wide, and another zero could have counted. Its energy hasn't been tested against measurement."], "values": {"unscreened_plasma_energy_of_free_electrons_eV": 3.57, "least_unscreened_plasma_energy_over_polarisations_eV": 2.89, "polarisation_of_plasmon_and_onset": "in the direction in which the crystal conducts best", "lowest_plasmon_eV": 16.16, "interband_onset_eV": null, "reflectance_percent": {"450 nm": 28, "550 nm": 30, "633 nm": 30, "650 nm": 30}, "permittivity_at_633_nm": {"ε1": 5.0, "ε2": 7.4}, "interband_ε2": {"0.5 eV": 17, "0.75 eV": 7.4, "1 eV": 4.7, "1.25 eV": 7.7, "1.5 eV": 5.7, "2 eV": 7.3, "3 eV": 6.3, "5 eV": 9.3}, "colour_CIELAB": {"L*": 62, "a*": 0, "b*": 2, "C*": 2}, "sunlight_absorbed_by_an_opaque_piece_percent": 60, "daylight_through_a_10_nm_film_percent": 49, "width_of_hyperbolic_range_eV": 0.19, "absorption_of_a_small_sphere_in_water_um2_per_um3": {"400 to 700 nm": 16, "700 to 1350 nm": 14}, "mean_interband_ε2_from_800_to_2500_nm": 7.5}, "structure": {"cell": {"a": 7.258, "b": 4.197, "c": 7.444, "beta": 109.07}, "sites": [["Y", "2m", 0.2516, 0, 0.7796], ["Y", "2n", 0.2326, 0.5, 0.2197], ["Ge", "1a", 0, 0, 0], ["Te", "1f", 0, 0.5, 0.5], ["Te", "1g", 0.5, 0, 0.5], ["Se", "1e", 0.5, 0.5, 0]], "relaxed_in": "r²SCAN+rVV10", "starting_structure": "a calculated one from the Alexandria database"}, "ground_state": {"method": "r²SCAN+rVV10", "program": "dft", "energy_above_hull_meV_per_atom": 0, "magnetic_order": "none"}, "notes_on_the_results": {"notes": ["The free electrons' plasma energy is 3.57 eV (4.0 at 5° from a, 3.8 along b and 2.9 nearly perpendicular to the ab plane). The plasmon is given for light polarised in the direction in which the crystal conducts best. That polarisation's ε₁ first rises through zero at 1.45 eV, but with an ε₂ of 3.5 that is too damped to count as a plasmon. With such a loss a zero counts only if its width is under a fifth of its energy, and this one's width is 0.33 eV. The lowest zero that is sharp, or has little loss, is the plasmon at 16.16 eV.", "Up to 8 eV, the mean ε₂ of the transitions between bands has local peaks of 7.9 at 1.2 eV, 7.5 at 2.1 eV and 9.6 at 4.7 eV. For light polarised in the direction in which the crystal conducts best, the ε₂ of the transitions between bands is already over 1 at 0.3 eV, the lowest energy that is looked at, so no onset is given. A clear window, in which it stays under 1 just above the plasmon, is looked for only where the plasmon lies under 5 eV.", "At 633 nm, depending on the polarisation, the reflectance runs from 26 to 36%, a contrast of 9 points by the unrounded values.", "Between 0.5 and 5 eV, a small sphere of it in water absorbs with its most prominent peak at 1.34 eV, where its cross-section for each volume is 22 μm² per μm³ and ε is −2.6 + 3.8i for the polarisation that absorbs most. By 5 eV that cross-section has risen further, to 39. The sphere's plasmon needs ε₁ near −3.5 and a small ε₂.", "From 0.92 eV to 1.11 eV the crystal is hyperbolic: ε₁ is negative for one polarisation and positive for another, and in both larger in size than ε₂. The loss matters least at 1.00 eV, where ε is −10 + 4.6i along b and 9.5 + 6.2i nearly perpendicular to the ab plane. Its lower end is set by the positive ε₁, and just beyond it ε is 5.2 + 5.6i nearly perpendicular to the ab plane. Its upper end is set by the positive ε₁, and just beyond it ε is 13 + 13i nearly perpendicular to the ab plane."]}, "run_times": {"this_property": ["r²SCAN+rVV10 single point with independent-particle optics (8 atoms, 294 k-points, 79 empty bands): 23 min on 16 vCPUs (AMD EPYC)."]}}